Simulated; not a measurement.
{"formula": "BaBiF6", "space_group": "P4_2/mcm", "property": "band gap and magnetic moments under pressure", "method": {"name": "r²SCAN, from cells of slightly less and more volume with the shape and atoms relaxed, at 0 K", "program": "dft", "known_error": "In our tests of r²SCAN on nine mostly stiff crystals without moments, the gap's dE/d ln V was on average 1.0 eV from the measured one and its dE/dP 7 meV per GPa, though a soft crystal's error per GPa can be many times that, and those tests say nothing of a magnet's slopes."}, "notes": ["The slopes leave out spin–orbit coupling, which can change them.", "The remaining notes are on the crystal's structure and ground state.", "r²SCAN can choose the wrong magnetic order, or give one to a crystal that really has none."], "caution": "Some of these results are doubtful; see the notes after them.", "structure": {"cell": {"a": 5.584, "c": 9.257}, "sites": [["Ba", "2b", 0, 0, 0.25], ["Bi", "2c", 0.5, 0.5, 0], ["F", "4i", 0.2241, 0.2241, 0], ["F", "8o", 0.3021, 0.3021, 0.3449]], "relaxed_in": "r²SCAN", "starting_structure": "a calculated one from the Open Quantum Materials Database"}, "values": {"gap_slope_with_pressure_meV_per_GPa": -15.3, "gap_slope_with_log_volume_eV": 0.71, "least_direct_gap_slope_with_log_volume_eV": -1.17, "log_moment_slope_with_log_volume": 0.04, "hydrostatic_bulk_modulus_GPa": 46.3}, "ground_state": {"method": "r²SCAN", "program": "dft", "energy_above_hull_meV_per_atom": 105, "band_gap_eV": 0.23, "band_gap_with_spin_orbit_eV": 0.23, "magnetic_order": "ferromagnetic", "kind_of_order_is_decided_in_this_method": false}, "notes_on_the_results": {"notes": ["With 1% less and more volume (steps of 0.01 in ln V), and the shape and atoms relaxed, in the same magnetic order, the pressure changes by +0.48 and −0.45 GPa, which is a bulk modulus of 46.3 GPa. Each 1% of volume changes a by 0.14% and c by 0.71%.", "The r²SCAN gap changes by −7 meV when squeezed and by +7 meV when stretched, so dE/d ln V is 0.71 eV and dE/dP is −15.3 meV per GPa.", "The least direct gap changes by +12 meV when squeezed and by −11 meV when stretched, so its dE/d ln V is −1.17 eV and its dE/dP is 25.4 meV per GPa.", "The integral of the spin density's size, which is 0.14 μB per atom, changes by −0.05% when squeezed and by +0.04% when stretched, so d ln m/d ln V is 0.04. The net moment doesn't change.", "In this method a strain lowers the structure's energy, so it is mechanically unstable, and these results are for it with its symmetry kept.", "A slope of under 1 eV in the volume is within the method's error, so even its sign is unsure.", "The remaining notes are on the crystal's structure and ground state.", "Learned potentials relaxed some other structures of this formula and put them higher, and DFT didn't calculate them, so one may still be lower.", "The magnetic order is undecided, since a rougher run with opposed spins, which are slight within the atomic spheres, ended near or below parallel spins and wasn't followed up.", "In r²SCAN, a gap as narrow as this crystal's is often half the real one, or less.", "By the formula's charges, its Bi has a partly filled s shell, so in the real crystal those ions may split into two valences, and have no moments. In our tests the lowest forms of BaBiO₃, SrBiO₃ and BiO₂ had two Bi sites and no moments."]}, "run_times": {"this_property": ["r²SCAN relaxation in a fixed cell, 5 runs (16 atoms, 128 k-points, spin-polarised): from 8 s (1 step) to 22 s (4 steps) on 16 vCPUs (AMD EPYC), summing to 77 s.", "r²SCAN single point with band energies, 3 runs (16 atoms, 128 k-points, bands at 63 k-points, spin-polarised): 16 to 21 s each on 16 vCPUs (AMD EPYC), summing to 54 s.", "Together these used 35 vCPU-minutes."]}}